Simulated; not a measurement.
{"material": "amorphous Ta₇₈Zn₁₂Al₁₀ oxide", "family": "optical oxide films and glasses", "design": {"base": "Ta", "second": "Zn", "second_percent": 12, "third": "Al", "third_percent": 10, "fourth": null, "fourth_percent": 0}, "nominal_atomic_percent": {"Al": 3.11, "O": 68.94, "Ta": 24.22, "Zn": 3.73}, "method": "One cell of this glass, which learned potentials quenched from the melt and DFT then relaxed. One cell's values scatter about the glass's. Springs kept the hot anions from pairing. So fast a quench leaves more disorder than a real glass has, and the composition may really crystallise or unmix. VASP then calculated the cells in r²SCAN+rVV10 at one k-point, without spin. A cell counts as relaxed if no force is over 0.15 eV/Å. A learned potential proposes how the ions follow a strain or a field, and directions in which it slides are pinned. That can leave one cell's modulus a fifth too high. The moduli are Voigt's averages, an upper bound. Neighbours are counted within 1.32 times the cation's usual distance to its three nearest anions, and their means are over the cations. The mean bond length averages each kind of bond's median. The formation energy is from the elements' crystals and molecules, whose runs had their own cutoff and k-meshes, with no correction. The electrons' responses are plain r²SCAN's. The spectrum is of independent electrons on a finer mesh, with the empty bands raised by HSE06's shift. Tauc's line is fitted where α is 30,000 to 200,000 per cm, and no gap is given where it ends well below the cells' lowest transitions. The index is at 633 nm, from ε∞ in a finite field, with that spectrum's dispersion.", "check_against_measurements": {"summary": "Against measurements on dense films and bulk glasses of oxides and oxynitrides, this method's mean error, and its root-mean-square error in a change, were: density 1% low and 5% (45 cases); Young's modulus 18% low and 21% (29 cases); index 1% high and 3% (34 cases); dielectric constant κ 3% low and 37% (76 cases); Tauc gap 13% low and 23% (31 cases, and 1 with no value). Over amorphous materials of all sorts, they were 1% high and 2% for 50 bond lengths, and 1% high and 13% for 53 coordination numbers. No formation energy or thermal conductivity was compared.", "properties": {"density": {"bar": "met", "least_change_taken_as_resolved": "12%"}, "Young's modulus": {"bar": "missed, with an error in a change of 21% (23% among films), against a bar of 11% and 64% for predicting no change", "least_change_taken_as_resolved": "26%"}, "refractive index": {"bar": "missed, with an error in a change of 4.1% among films, against a bar of 3.5% and 19% for predicting no change", "least_change_taken_as_resolved": "7%"}, "dielectric constant κ": {"bar": "missed, with an error in a change of 37% (45% among films), against a bar of 15% and 90% for predicting no change", "least_change_taken_as_resolved": "57%"}, "Tauc gap": {"bar": "missed, with an error in a change of 23%, against a bar of 9% and 39% for predicting no change", "least_change_taken_as_resolved": "26%"}, "mean bond length": {"bar": "missed, with an error in a change of 2.7% among films, against a bar of 2% and 22% for predicting no change", "least_change_taken_as_resolved": "4%"}, "mean coordination number": {"bar": "missed, with an error in a change of 13% (15% among films), against a bar of 10% and 69% for predicting no change", "least_change_taken_as_resolved": "17%"}}}, "atoms_in_the_cell": {"Al": 4, "O": 69, "Ta": 24, "Zn": 3}, "density_g_per_cm3": 6.871, "youngs_modulus_gpa": 80.226, "mean_coordination": 5.194, "mean_bond_length_angstrom": 1.932, "formation_energy_ev_per_atom": -2.956, "static_dielectric_constant": 16.62, "refractive_index": 2.033, "tauc_gap_ev": 4.761, "bulk_modulus_gpa": 56.871, "shear_modulus_gpa": 31.713, "electronic_dielectric_constant": 3.974, "hse06_gap_between_levels_at_gamma_ev": 4.805, "failures": [], "structure_from_the_learned_potential": {"cubic_cell_side_angstrom": 11.255, "positions_angstrom": {"Al": [[6.247, 6.864, 7.662], [7.794, 0.583, 10.964], [0.853, 11.195, 2.545], [10.024, 6.072, 4.021]], "O": [[3.302, 1.999, 0.028], [0.364, 8.271, 10.202], [2.198, 4.217, 1.325], [8.087, 3.448, 0.825], [9.784, 2.207, 3.534], [7.921, 9.643, 2.437], [1.143, 6.732, 1.236], [4.337, 1.963, 3.544], [7.446, 5.455, 7.759], [9.031, 0.325, 7.553], [6.276, 7.453, 2.963], [5.411, 4.503, 4.516], [1.092, 3.104, 9.853], [1.101, 2.717, 4.178], [6.318, 2.024, 5.484], [8.989, 2.933, 6.374], [9.494, 7.698, 0.769], [7.202, 8.956, 5.258], [2.57, 8.338, 8.825], [1.032, 1.122, 1.258], [3.313, 8.817, 3.814], [8.386, 11.139, 4.984], [2.097, 0.32, 3.736], [3.631, 7.934, 1.098], [7.051, 1.173, 3.055], [6.333, 11.089, 7.083], [8.764, 7.219, 3.346], [11.205, 10.963, 10.282], [7.213, 8.501, 7.889], [8.916, 1.61, 10.056], [0.313, 6.878, 4.324], [8.585, 6.229, 5.495], [7.466, 5.994, 1.015], [5.322, 7.435, 9.154], [0.413, 3.269, 6.978], [7.776, 10.392, 9.975], [3.123, 6.052, 10.641], [5.864, 4.237, 10.307], [2.677, 10.729, 10.42], [10.506, 10.841, 3.119], [3.65, 1.062, 6.129], [2.959, 6.498, 5.889], [7.856, 3.927, 3.451], [9.611, 3.745, 8.595], [6.718, 8.396, 0.171], [2.998, 3.698, 5.377], [11.01, 5.442, 10.194], [5.032, 10.122, 9.739], [6.087, 0.981, 11.205], [4.444, 1.303, 8.799], [6.896, 2.287, 8.219], [9.77, 9.299, 6.516], [4.319, 10.881, 1.389], [11.115, 0.792, 5.689], [10.563, 5.788, 7.526], [4.899, 3.437, 7.072], [5.857, 6.675, 5.893], [10.145, 5.163, 2.451], [1.497, 9.739, 1.772], [8.833, 0.595, 1.148], [0.978, 10.421, 7.822], [4.833, 5.44, 1.43], [1.223, 9.157, 5.325], [5.705, 3.094, 1.924], [2.81, 6.318, 3.24], [4.637, 5.709, 7.762], [1.973, 5.454, 8.318], [10.29, 4.575, 5.069], [10.804, 2.999, 0.839]], "Ta": [[3.081, 6.008, 1.393], [7.966, 10.221, 6.549], [3.283, 9.441, 2.056], [4.306, 0.56, 10.481], [1.57, 2.754, 0.396], [6.497, 9.064, 9.685], [4.243, 4.92, 5.931], [3.382, 6.71, 8.972], [5.301, 1.477, 7.009], [2.85, 1.832, 4.578], [9.457, 3.504, 2.102], [7.134, 7.276, 4.604], [6.392, 4.455, 0.751], [8.713, 2.051, 8.233], [2.054, 7.456, 4.583], [11.05, 6.914, 0.051], [7.77, 7.759, 1.645], [0.068, 10.262, 6.223], [6.348, 2.938, 3.795], [0.417, 4.419, 8.537], [9.117, 4.902, 6.828], [8.655, 11.221, 3.024], [10.828, 2.701, 5.215], [1.24, 9.877, 9.626]], "Zn": [[5.448, 1.084, 1.905], [10.447, 1.072, 0.108], [6.07, 4.158, 8.477]]}}, "structure_relaxed_by_dft": {"cubic_cell_side_angstrom": 11.159, "positions_angstrom": {"Al": [[6.163, 6.738, 7.58], [7.784, 0.552, 10.755], [0.878, 11.079, 2.454], [9.915, 6.095, 3.924]], "O": [[3.344, 2.055, 0.028], [0.405, 8.003, 10.269], [2.223, 4.222, 1.367], [8.074, 3.441, 0.735], [9.664, 2.195, 3.453], [7.802, 9.617, 2.404], [1.182, 6.692, 1.391], [4.346, 2.012, 3.51], [7.378, 5.358, 7.649], [9.13, 0.229, 7.369], [6.152, 7.402, 2.866], [5.336, 4.489, 4.474], [1.067, 3.0, 9.743], [1.106, 2.629, 3.991], [6.302, 2.014, 5.42], [8.941, 2.877, 6.236], [9.414, 7.774, 0.785], [6.992, 8.884, 5.132], [2.544, 8.291, 8.782], [1.086, 1.134, 1.218], [3.256, 8.782, 3.963], [8.396, 10.94, 4.922], [2.263, 0.209, 3.526], [3.671, 7.925, 1.344], [7.034, 1.198, 3.058], [6.31, 10.961, 7.054], [8.623, 7.201, 3.299], [11.015, 10.681, 10.453], [7.127, 8.364, 7.725], [8.962, 1.558, 9.877], [0.279, 6.904, 4.274], [8.468, 6.197, 5.424], [7.413, 6.016, 0.878], [5.29, 7.354, 9.072], [0.388, 3.3, 6.858], [7.739, 10.322, 9.683], [3.139, 6.122, 10.671], [5.745, 4.216, 10.192], [2.606, 10.686, 10.346], [10.464, 10.761, 3.068], [3.633, 0.973, 6.021], [2.828, 6.465, 6.047], [7.779, 4.036, 3.35], [9.514, 3.688, 8.465], [6.622, 8.467, 0.139], [2.931, 3.625, 5.323], [10.889, 5.316, 10.198], [4.933, 10.038, 9.569], [6.084, 0.953, 11.014], [4.379, 1.318, 8.69], [6.878, 2.203, 8.119], [9.599, 9.029, 6.496], [4.323, 10.825, 1.348], [11.138, 0.821, 5.633], [10.468, 5.772, 7.463], [4.837, 3.378, 6.964], [5.696, 6.601, 5.834], [10.07, 5.305, 2.24], [1.505, 9.602, 1.699], [8.744, 0.595, 1.079], [0.755, 10.294, 7.95], [4.843, 5.384, 1.506], [1.123, 9.126, 5.473], [5.732, 3.04, 1.856], [2.861, 6.247, 3.42], [4.584, 5.599, 7.742], [1.946, 5.366, 8.363], [10.191, 4.561, 4.898], [10.75, 3.018, 0.868]], "Ta": [[3.097, 6.018, 1.538], [7.878, 9.988, 6.464], [3.268, 9.486, 2.21], [4.25, 0.556, 10.379], [1.61, 2.773, 0.4], [6.412, 9.007, 9.518], [4.138, 4.895, 5.897], [3.337, 6.653, 8.95], [5.256, 1.424, 6.929], [2.838, 1.781, 4.484], [9.368, 3.566, 2.065], [6.975, 7.176, 4.513], [6.35, 4.455, 0.704], [8.697, 1.952, 8.053], [2.001, 7.449, 4.692], [10.908, 6.716, 0.278], [7.673, 7.78, 1.587], [11.061, 10.205, 6.323], [6.29, 2.965, 3.756], [0.369, 4.372, 8.522], [9.06, 4.862, 6.713], [8.618, 0.019, 2.975], [10.778, 2.677, 5.121], [1.163, 9.679, 9.711]], "Zn": [[5.53, 1.055, 1.82], [10.395, 1.123, 0.106], [6.018, 4.043, 8.384]]}}, "run_times": ["melt and quench on the learned potential PET-MAD-S 1.6 (with VASP's single points, to correct its pressure), 6 runs (100 to 103 atoms): 7,276 to 7,961 s each on 4 vCPUs (AMD EPYC).", "r²SCAN+rVV10 relaxation in VASP, 6 runs (100 to 103 atoms): 1,325 to 5,354 s each on 16 vCPUs (AMD EPYC, Intel Xeon).", "r²SCAN response to a field in VASP, 4 runs (100 to 103 atoms): 1,957 to 3,595 s each on 16 vCPUs (AMD EPYC, Intel Xeon).", "r²SCAN response to a field in VASP (again, by damped steps, as the Born charges had missed their sum rule) (103 atoms): 3,928 s on 16 vCPUs (AMD EPYC).", "r²SCAN+rVV10 force constants in VASP, 4 runs (100 to 103 atoms): 977 to 1,886 s each on 16 vCPUs (AMD EPYC, Intel Xeon).", "r²SCAN+rVV10 elastic constants in VASP, 6 runs (100 to 103 atoms): 1,956 to 2,800 s each on 16 vCPUs (AMD EPYC, Intel Xeon).", "HSE06 levels in VASP, 4 runs (100 to 103 atoms): 305 to 512 s each on 16 vCPUs (AMD EPYC).", "r²SCAN optical spectrum in VASP, 4 runs (100 to 103 atoms): 920 to 1,219 s each on 16 vCPUs (AMD EPYC)."]}